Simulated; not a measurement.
{"formula": "Cs3K3CdCl8", "space_group": "R-3m", "property": "spin–orbit splittings at the band edges", "method": {"name": "r²SCAN with spin–orbit coupling", "program": "dft", "known_error": "In our tests on 11 semiconductors with no atom heavier than tellurium, r²SCAN's split-off energies were typically 5% under the measured ones (in Carrier and Wei, arXiv:cond-mat/0403409), while its gaps are usually too narrow, and its spin splittings have had only one test against measurement (Sakano et al., arXiv:1205.3005)."}, "notes": ["The bands, and so the gap, were made self-consistent with spin–orbit coupling, with no atom moved.", "The crystal has an inversion, which with time reversal keeps every level twofold, so no band's spins are split.", "Coordinates of k are in the reciprocal axes of the conventional cell.", "The remaining notes are on the crystal's structure and ground state.", "The gap of a halide in r²SCAN+rVV10 is typically 25 to 35% too narrow, by our tests."], "structure": {"cell": {"a": 8.893, "c": 23.658}, "sites": [["Cs", "9d", 0.5, 0, 0.5], ["K", "9e", 0.5, 0, 0], ["Cd", "3a", 0, 0, 0], ["Cl", "6c", 0, 0, 0.2605], ["Cl", "18h", 0.1436, 0.8564, 0.0637]], "relaxed_in": "r²SCAN+rVV10", "starting_structure": "a calculated one from the Alexandria database"}, "values": {"r²SCAN_gap_without_the_coupling_eV": 4.69, "r²SCAN_gap_with_the_coupling_eV": 4.68, "valence_top_at": "zone-boundary point k = (0, 0, 1.5)", "conduction_bottom_at": "Γ", "valence_spin_splitting_meV": 0, "valence_spin_splitting_coefficient_α_eV_Å": 0, "conduction_spin_splitting_meV": 0, "conduction_spin_splitting_coefficient_α_eV_Å": 0}, "ground_state": {"method": "r²SCAN+rVV10", "program": "dft", "energy_above_hull_meV_per_atom": 56, "magnetic_order": "none"}, "notes_on_the_results": {"notes": ["Without the coupling, neither edge is a threefold level that lies clear of the other bands, so no split-off energy is given."]}, "run_times": {"this_property": ["r²SCAN single point, 2 runs (15 atoms): 12 s (25 k-points) and 21 s (108 k-points) on 4 vCPUs (Intel Xeon).", "r²SCAN single point with band energies (15 atoms, 25 k-points, bands at 29 k-points): 5 s on 16 vCPUs (Intel Xeon).", "r²SCAN single point with band energies (15 atoms, 25 k-points, bands at 6 k-points): 13 s on 4 vCPUs (Intel Xeon).", "r²SCAN+SOC single point with band energies (15 atoms, 25 k-points, with a search for the band edges over many further k-points): 19 s on 16 vCPUs (Intel Xeon).", "Together these used 9.5 vCPU-minutes."]}}